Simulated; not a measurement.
{"formula": "Bi2O2S", "space_group": "Pnnm", "property": "Seebeck coefficient against doping and temperature", "of": {"carriers": "holes"}, "method": {"name": "Boltzmann equation at a constant relaxation time, on HSE06's bands with spin–orbit coupling, as our own script fitted them to its levels and r²SCAN's", "program": "The DFT code and BoltzTraP2 26.3.1", "known_error": "In our tests on 16 doped crystals with gaps under 1 eV in r²SCAN, it missed 66 measured coefficients by 20 μV/K in the median, and nine in ten by under 70. Our checks add no k-points between the lines that a note describes, so a value can occasionally be off by several times what they show, above all where many bands cross near an edge, as in a supercell."}, "notes": ["Each mass is that of one parabolic band with as many holes and the same conductivity or Seebeck coefficient.", "While one sign of carrier conducts, the coefficient depends on how the relaxation time changes with energy, and not on its length. The second set of values has scattering in proportion to the density of states, which in doped crystals missed measurements by more, nearly always falling short, and sometimes had the wrong sign.", "Doping only moves the Fermi level in the static crystal's bands, which is crude at 10²¹ per cm³. Phonon drag and polarons are left out, and whether the crystal can be so doped or so heated isn't calculated.", "The remaining notes are on the crystal's structure and ground state.", "Without spin–orbit coupling, the gap in r²SCAN of a compound of Pb, Bi or Po can be far wider than the real one, as it is in PbTe and Bi₂Te₃.", "With spin–orbit coupling a gap in r²SCAN is usually too narrow, so it needn't be nearer the real one than the gap without."], "caution": "Some of these results are doubtful; see the notes after them.", "structure": {"cell": {"a": 3.92, "b": 11.965, "c": 3.849}, "sites": [["Bi", "4g", 0.1111, 0.3556, 0], ["O", "4g", 0.4232, 0.7486, 0], ["S", "2a", 0, 0, 0]], "relaxed_in": "r²SCAN", "starting_structure": "a calculated one from the Materials Project"}, "values": {"net_doping_per_cm3": [1e+18, 1e+19, 1e+20, 1e+21], "seebeck_coefficient_microvolt_per_K": {"300 K": [584, 386, 193, 99], "600 K": [714, 516, 325, 179], "900 K": [787, 598, 402, 223]}, "seebeck_coefficient_with_scattering_by_density_of_states_microvolt_per_K": {"300 K": [558, 359, 160, -1], "600 K": [628, 429, 233, 71], "900 K": [451, 497, 304, 136]}, "seebeck_coefficient_by_axis_microvolt_per_K": {"a": {"300 K": [591, 393, 202, 137], "600 K": [758, 560, 370, 218], "900 K": [824, 636, 439, 251]}, "b": {"300 K": [null, null, null, 128], "600 K": [769, 572, 380, 222], "900 K": [765, 650, 454, 265]}, "c": {"300 K": [582, 384, 189, 79], "600 K": [692, 494, 301, 152], "900 K": [763, 572, 376, 200]}}, "conductivity_over_relaxation_time_1e18_per_ohm_m_s": {"300 K": [0.031, 0.31, 3.0, 23], "600 K": [0.026, 0.26, 2.6, 23], "900 K": [0.023, 0.23, 2.3, 22]}, "conductivity_over_relaxation_time_by_axis_1e18_per_ohm_m_s": {"a": {"300 K": [0.024, 0.24, 2.3, 23], "600 K": [0.025, 0.25, 2.5, 27], "900 K": [0.027, 0.27, 2.7, 28]}, "b": {"300 K": [null, null, null, 1.2], "600 K": [0.0012, 0.012, 0.12, 1.4], "900 K": [0.0014, 0.014, 0.14, 1.5]}, "c": {"300 K": [0.068, 0.68, 6.6, 46], "600 K": [0.052, 0.52, 5.1, 41], "900 K": [0.042, 0.41, 4.1, 36]}}, "undoped_seebeck_coefficient_microvolt_per_K": {"600 K": -623, "900 K": -416}, "undoped_seebeck_coefficient_with_scattering_by_density_of_states_microvolt_per_K": {"600 K": -1034, "900 K": -682}, "undoped_seebeck_coefficient_by_axis_microvolt_per_K": {"a": {"600 K": -721, "900 K": -437}, "b": {"600 K": -1054, "900 K": -701}, "c": {"600 K": -385, "900 K": -297}}, "undoped_conductivity_over_relaxation_time_1e18_per_ohm_m_s": {"600 K": 3.9e-05, "900 K": 0.0043}, "undoped_conductivity_over_relaxation_time_by_axis_1e18_per_ohm_m_s": {"a": {"600 K": 4.7e-05, "900 K": 0.0053}, "b": {"600 K": 1.8e-05, "900 K": 0.0019}, "c": {"600 K": 5.2e-05, "900 K": 0.0055}}, "undoped_carriers_of_each_sign_per_cm3": {"600 K": 290000000000000.0, "900 K": 3.4e+16}, "fermi_level_below_the_valence_band_top_eV": {"300 K": [-0.12, -0.06, 0.01, 0.14], "600 K": [-0.3, -0.18, -0.05, 0.1], "900 K": [-0.51, -0.33, -0.15, 0.06]}, "conductivity_mass_in_electron_masses": {"300 K": [0.91, 0.91, 0.94, 1.2], "600 K": [1.1, 1.1, 1.1, 1.2], "900 K": [1.2, 1.2, 1.2, 1.3]}, "seebeck_mass_in_electron_masses": {"300 K": [2.0, 2.0, 1.9, 3.6], "600 K": [2.8, 2.8, 2.9, 4.0], "900 K": [3.5, 3.5, 3.5, 3.9]}, "highest_power_factor_over_relaxation_time_1e10_W_per_m_K2_s": {"300 K": 23, "600 K": 74, "900 K": 110}, "doping_at_that_power_factor_per_cm3": {"300 K": 1e+21, "600 K": 1e+21, "900 K": 1e+21}, "seebeck_coefficient_at_that_power_factor_microvolt_per_K": {"300 K": 99, "600 K": 179, "900 K": 223}, "with_a_coefficient_of_at_least_100_microvolt_per_K": {"highest_power_factor_over_relaxation_time_1e10_W_per_m_K2_s": {"300 K": 13}, "doping_at_that_power_factor_per_cm3": {"300 K": 5e+20}, "seebeck_coefficient_at_that_power_factor_microvolt_per_K": {"300 K": 101}}, "gap_of_these_bands_eV": 1.26}, "ground_state": {"method": "r²SCAN", "program": "dft", "energy_above_hull_meV_per_atom": 0, "magnetic_order": "none"}, "notes_on_the_results": {"notes": ["The bands are r²SCAN's, corrected by a fit to HSE06's own levels at 54 k-points. Near the edges the fit misses a point that is left out of it by about 2 meV, on average.", "The bands have a gap of 1.26 eV, against a gap of 0.92 eV in r²SCAN with spin–orbit coupling.", "Within 0.3 eV of their top, the valence bands have maxima at the zone-boundary point k = (0.5, 0.5, 0) (one valley, shared by 2 bands), at the zone-boundary point k = (0, 0.5, 0.5) (one valley, 0.10 eV lower), at the zone-boundary point k = (0, 0.5, 0.5) (one valley, 0.14 eV lower) and at the zone-boundary point k = (0, 0, 0.5) (one valley, shared by 2 bands, 0.26 eV lower). Here k is in the reciprocal axes of the conventional cell. Valleys with a barrier of under 15 meV between them count as one. Where two bands cross, the interpolation can make the crossing look like a valley.", "The sums count the calculated bands' states within 1.2 eV of the band edges, with BoltzTraP2's limit on the Fermi function's argument (fd._FD_XMAX) set to 60. For the second set, our script finds the mean squared velocity at each energy in bins of 0.005 meV, on up to eight randomly shifted k-meshes.", "BoltzTraP2 interpolated the bands from 1,258 k-points that symmetry leaves distinct, and misses further points near the edges by about 1 meV. The crystal's lattice planes lie up to 12.0 Å apart, so each k-point near a band edge was put on a line of 16 across the zone, at right angles to those planes. As a check, the sums were repeated with lines of half as many, and with a Fourier series that is smoother from one line to the next, each time with other random shifts. That changes the given tables of Seebeck coefficients and conductivities by 5% or less, with a coefficient's size taken as at least 86 μV/K and at most 500. The values along an axis are null wherever it conducts under 2% as well as the best, since the fit's errors of a few meV can exceed the bands' own dispersion along it.", "At 900 K and light doping, the undoped crystal's own electrons and holes shrink the second set's values. Those values then hang on the gap.", "The undoped values hang on the gap, and the coefficient above all on the assumption that electrons and holes have the same relaxation time. At 600 and 900 K they hold only for a perfect crystal, since a real one's defects can outnumber so few carriers. At 300 K so few carriers cross the gap that they aren't given.", "The values without an axis are for grains of all orientations side by side. It can conduct under 5% as well along b as it does at best, so the coefficient there is of little use, and a few carriers of the other sign can set it.", "The highest power factor is sought among the dopings of 10¹⁷ to 10²¹ per cm³ that give the coefficient the carriers' own sign, and leave the Fermi level within 0.5 eV of the gap. At 300, 600 and 900 K it is still rising at one of those limits. At 300 K its coefficient is under 100 μV/K in size, so the carriers' own conduction of heat would leave a poor thermoelectric."]}, "run_times": {"this_property": ["r²SCAN+SOC single point with band energies, 13 runs (10 atoms, 50 k-points): from 9 s (bands at 9 k-points) to 3.0 min (bands at 147 k-points) on 16 vCPUs, summing to 18 min.", "r²SCAN+SOC single point with band energies (10 atoms, 50 k-points, bands at 8 k-points): 30 s on 4 vCPUs (AMD EPYC).", "Gaussian-process model of a hybrid's correction to the bands, 3 runs: 1 to 2 s each on 4 vCPUs (Intel Xeon), summing to 4 s.", "HSE06+SOC single point with band energies, 2 runs (10 atoms, 18 k-points, light settings): 4.1 min (bands at 20 k-points) and 17 min (bands at 26 k-points) on 16 vCPUs.", "BoltzTraP2, band interpolation and Boltzmann transport, 3 runs (10 atoms, 8 bands): from 28 s (676 irreducible k-points) to 38 s (1,258 irreducible k-points) on 4 vCPUs (Intel Xeon), summing to 96 s.", "BoltzTraP2, band interpolation and search for valleys (10 atoms, 8 bands, 382 irreducible k-points): 11 s on 4 vCPUs (Intel Xeon).", "Together these used 11 vCPU-hours."]}}